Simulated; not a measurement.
{"formula": "AgSO3F", "space_group": "P2_1", "property": "band gap", "method": {"name": "HSE06, without phonons or spin–orbit coupling, but for the values that name the coupling", "program": "dft"}, "notes": ["Coordinates of k are in the reciprocal axes of the conventional cell."], "structure": {"cell": {"a": 5.402, "b": 8.205, "c": 7.57, "beta": 94.94}, "sites": [["Ag", "2a", 0.2074, 0, 0.1942], ["Ag", "2a", 0.2076, 0.5253, 0.2227], ["S", "2a", 0.2742, 0.2844, 0.6511], ["S", "2a", 0.3231, 0.7619, 0.8228], ["O", "2a", 0.0593, 0.2676, 0.7523], ["O", "2a", 0.2156, 0.6151, 0.8896], ["O", "2a", 0.2201, 0.9144, 0.8791], ["O", "2a", 0.2632, 0.4164, 0.5261], ["O", "2a", 0.4067, 0.2599, 0.1705], ["O", "2a", 0.488, 0.7646, 0.2457], ["F", "2a", 0.2396, 0.7582, 0.6177], ["F", "2a", 0.2587, 0.1233, 0.5315]], "relaxed_in": "r²SCAN", "starting_structure": "a calculated one from the Materials Project"}, "values": {"band_gap_eV": 4.39, "gap_type": "indirect", "valence_top_at": "zone-boundary point k = (0.5, 0, 0)", "conduction_bottom_at": "Γ", "least_direct_gap_eV": 4.56, "least_direct_gap_at": "Γ", "band_gap_with_spin_orbit_eV": 4.35}, "ground_state": {"method": "r²SCAN", "program": "dft", "energy_above_hull_meV_per_atom": 0, "band_gap_eV": 2.94, "magnetic_order": "none"}, "notes_on_the_results": {"notes": ["The gap with spin–orbit coupling is HSE06's, less the 0.04 eV that the coupling takes from the gap in r²SCAN on this structure."], "on_the_method": {"known_error": "In our tests on crystals other than halides to which it gave 4 to 6 eV, HSE06 missed 14 measured band gaps by 0.4 eV on average, nearly always too narrow, and 28 edges of absorption by as much, either way."}}, "run_times": {"this_property": ["HSE06 single point with band energies (24 atoms, 36 k-points, bands at 7 k-points): 45 s on 16 vCPUs (AMD EPYC).", "r²SCAN+SOC single point with band energies (24 atoms, 36 k-points, with a search for the band edges over many further k-points): 2.0 min on 16 vCPUs (AMD EPYC).", "Together these used 44 vCPU-minutes.", "Of these, the runs added for a study of the band edges with spin–orbit coupling (methods run: r²SCAN+SOC) used 32 vCPU-minutes.", "A calculation may also rest on runs that weren't added for it."]}}